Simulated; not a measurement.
{"step": "AlCl2I* → AlCl2* + I*", "face": "θ-CuAl₂(101)", "about": "Part of a network of reactions for the thermal atomic layer deposition of CuAl2 on itself. The slab was cut from the crystal at rev-vdW-DF2's lattice (a = 6.044, c = 4.870 Å), and is 6.3 Å thick, with its lowest 42% of atoms held and Al and Cu outermost. In rev-vdW-DF2 its surface energy is 20% above that of the lowest face that was tried, (001), at chemical potentials midway between those of the film's equilibria with its two neighbouring solids. In rev-vdW-DF2's tests of this slab with Cl, CO and an adatom, a finer k-mesh than the energies' moved an energy of adsorption by up to 0.03 eV (2.5%), a wider cell (where the site was the same) by 0.01 eV (1.1%), and more held layers by 0.11 eV (10.4%), where the percentages are of those energies' mean size. By rev-vdW-DF2's static energies this ending would take up more Al even at the film's Al-poor limit, so a lone fragment here binds to a face that would probably be partly covered. The film is taken to be this form of the crystal, though it may grow in another, or be amorphous.", "method": "Plane-wave PAW DFT in our DFT code. rev-vdW-DF2 made the structures and vibrations, from starts that learned potentials proposed, and r²SCAN+rVV10, optB88-vdW and RPBE are single points on those structures. optB88-vdW is close kin to rev-vdW-DF2, so their agreement shows little, and RPBE has no dispersion, so it binds large fragments too weakly. A star marks what is adsorbed. Each fragment is alone in its cell on a clean face, where a film that grows is crowded and rough. Energies are electronic, with no zero-point energy unless they say so. The slab is Al48Cu24, with its lowest 30 atoms held, in a cell of 1.41 nm² by 22.5 Å, with a dipole correction. Its k-mesh is 2×2 shifted for structures and 3×3 shifted for energies, which are extrapolated from a Gaussian smearing of 0.2 eV. Each energy had a search for lower electronic states. rev-vdW-DF2's also tested for a magnet, and the other methods have spin only where it found one. Wavenumbers are with the slab held still, so by the reduced mass the stretch of a bond to one of its atoms is too low, by up to about half where that atom is much the lighter. Reactants and products are each at their lowest found, and apart, from runs that aren't among those timed here. Free molecules and solids were relaxed in rev-vdW-DF2 too, in cells and meshes of their own, and each method has one cutoff for them and the slab. Atoms count as bonded within 1.22 times the sum of their covalent radii plus 0.1 Å, and hollows of different stacking aren't told apart.", "search": "The learned potential PET-MAD began 18 scans and 40 guesses with the bonds half made, and refined the lowest, which it also tried at 24 other places. Another learned potential climbed from 32 copies of the lowest tops. DFT tried 3 of the lowest paths, and a lower one may exist. Moves between sites and conformers are taken to be faster than the step. One calculator jumped between all these structures, which is the likely cause of any warning on its trajectory's energy.", "known_errors": ["Against 15 barriers of small molecules on Ru, Rh, Ir and NiAl, derived from measurements (three are those of functionals that match molecular beams, one of them RPBE), the mean absolute error was 0.41 eV (46% of the mean size) in rev-vdW-DF2, 0.50 (55%) in r²SCAN+rVV10, 0.35 (39%) in optB88-vdW and 0.16 (18%) in RPBE. On average rev-vdW-DF2 put the 7 from the gas 0.56 eV (77%) too low, the 5 splittings on the surface 0.29 eV (31%) too low and the 3 recombinations 0.28 eV (22%) too high. In rev-vdW-DF2, 29 differences between them of over 0.2 eV (0.87 on average) were 58% off, and 86% had the right sign. So rev-vdW-DF2 missed our pass mark (0.2 eV and 25%, with differences under 50% off and 85% right in sign). RPBE met it. Trends between faces are barely tested. No measured case had a halogen, a precursor or a large ligand, or was on Mo or a silicide.", "In all 26 whole reactions that were checked against tabulated enthalpies (of metal halides, carbonyls and RuO₄), all four methods put the way from the gaseous precursor to the film too far uphill, by a mean 1.6 to 1.9 eV a molecule (47% to 57% of the mean size). Their spread doesn't show this error, and how it's shared among the steps is unknown.", "A random 162 steps were searched again on PET-MAD alone, about three times as hard and from another seed. In rev-vdW-DF2 its top was over 0.1 eV lower (about 14% of a typical barrier) in 24, and that much higher in 11. Only 10 of the lower ones were converged saddles that lead to the products, and those were at most 0.5 eV lower.", "As a test of the program alone, VASP made r²SCAN+rVV10 single points on the same structures for 1099 steps of smaller fragments without spin. Its barriers differed from our DFT code's by a mean 0.004 eV (0.6% of their mean size), and by at most 0.03."], "outcome": "The top is a saddle that was converged on DFT's forces, with a negative curvature along its mode. DFT relaxations from its two sides gave the structures before and after it. Those could stop at 0.05 eV/Å, so either may be a shelf and no true minimum.", "top_above_the_reactants_eV": {"rev-vdW-DF2": 0.12, "r²SCAN+rVV10": 0.11, "optB88-vdW": 0.12, "RPBE": 0.09, "range": "0.03 eV, 27% of their mean size (0.01 eV without RPBE)"}, "top_above_the_free_molecule_eV": {"rev-vdW-DF2": -1.58, "r²SCAN+rVV10": -1.8, "optB88-vdW": -1.6, "RPBE": -0.74, "range": "1.06 eV, 74% of their mean size (0.22 eV without RPBE)", "signs": "agree"}, "reaction_energy_eV": {"rev-vdW-DF2": -0.13, "r²SCAN+rVV10": -0.16, "optB88-vdW": -0.11, "RPBE": -0.16, "range": "0.05 eV, 36% of their mean size (0.05 eV without RPBE)", "signs": "agree"}, "rates": {"about": "By transition-state theory, at kT/h over the highest in free energy of the top and the two sides, with no tunnelling, diffusion or count of equivalent paths. Where two fragments meet, a constant is per site, and is to be multiplied by both coverages. The adsorbate's atoms vibrate harmonically on a rigid slab, with imaginary modes and those under 50 cm⁻¹ raised to that, which understates the entropy of what is loosely bound.", "°C": [200, 300, 400], "forward": {"rev-vdW-DF2_zero_point_change_to_the_top_eV": 0.0, "rev-vdW-DF2_prefactor_over_the_top_at_300_°C_per_s": "2.9e+12", "log10_rate_constant_per_s": {"rev-vdW-DF2": [11.2, 11.4, 11.6], "r²SCAN+rVV10": [11.3, 11.5, 11.6], "optB88-vdW": [11.2, 11.4, 11.6], "RPBE": [11.6, 11.7, 11.8], "range": [0.4, 0.3, 0.2], "range_without_RPBE": [0.1, 0.1, 0.0]}}, "backward": {"rev-vdW-DF2_zero_point_change_to_the_top_eV": 0.0, "rev-vdW-DF2_prefactor_over_the_top_at_300_°C_per_s": "1.8e+12", "log10_rate_constant_per_s": {"rev-vdW-DF2": [9.6, 10.0, 10.4], "r²SCAN+rVV10": [9.3, 9.8, 10.2], "optB88-vdW": [9.8, 10.2, 10.5], "RPBE": [9.7, 10.1, 10.4], "range": [0.5, 0.4, 0.3], "range_without_RPBE": [0.5, 0.4, 0.3]}}, "from_the_gas": {"about": "Of an ideal gas that is trapped at every collision, and then either leaves or takes this step, on 15 sites a nm².", "collisions_per_site_and_s_at_10_Pa": [5400.0, 4900.0, 4500.0], "log10_chance_per_collision": {"rev-vdW-DF2": [0.0, 0.0, 0.0], "r²SCAN+rVV10": [0.0, 0.0, 0.0], "optB88-vdW": [0.0, 0.0, 0.0], "RPBE": [0.0, 0.0, -0.1], "range": [0.0, 0.0, 0.1], "range_without_RPBE": [0.0, 0.0, 0.0]}}}, "in_rev-vdW-DF2": {"apart": {"AlCl2I*": "Al to 1 Al and 1 Cu; Cl to 1 Al; I to 1 Al", "AlCl2*": "Al to 1 Al and 1 Cu; Cl to 1 Al", "I*": "I to 1 Al and 1 Cu"}, "along_the_path": {"before": {"eV_against_the_top_on_the_structures_mesh": -0.07, "parting_Al1–I4_Å": 2.86, "bonded": "Al to 1 Al and 1 Cu; Cl to 1 Al; I to 1 Al and 1 Cu"}, "top": {"eV_against_the_top_on_the_structures_mesh": 0.0, "parting_Al1–I4_Å": 4.17, "bonded": "Al to 1 Al and 1 Cu; I to 1 Al and 1 Cu"}, "after": {"eV_against_the_top_on_the_structures_mesh": -0.18, "parting_Al1–I4_Å": 5.22, "bonded": "Al to 1 Al and 1 Cu; I to 1 Al and 1 Cu"}}, "at_the_top": {"bonds_to_the_slab_Å": {"Al1–Cu(s)": [2.36], "Al1–Al(s)": [2.96], "I4–Al(s)": [2.64], "I4–Cu(s)": [2.71]}, "own_bonds_Å": {"Al1–Cl2": 2.13, "Al1–Cl3": 2.14}, "bader_charge_e": -0.29, "bader_charges_e": {"Al1": 1.9, "Cl2": -0.81, "Cl3": -0.82, "I4": -0.56}, "work_function_eV": {"clean": 4.6, "with_it": 5.06}, "d_band_centre_of_the_bonded_atoms_when_clean_eV": -3.3, "largest_move_of_a_slab_atom_Å": 0.17, "wavenumbers_cm-1": "18i 15 25 49 65 72 101 117 135 202 455 507", "structure_Å": "Al1 0.00 0.00 2.00; Cl2 1.39 -0.84 3.38; Cl3 -1.75 0.73 3.00; I4 -2.98 -2.91 2.12; Cu(s) 0.56 -0.09 -0.29; Al(s) -0.81 1.98 -0.05; Cu(s) -2.39 -4.04 -0.27; Al(s) -3.85 -1.75 -0.09"}}, "notes": ["No barrier was sought between the gas and its adsorbed state."], "run_times": ["a search for a fragment's poses with the learned potential PET-MAD (76 atoms): 409 s on 16 vCPUs (Intel Xeon).", "a search for a step's saddles with the learned potential PET-MAD (76 atoms): 307 s on 16 vCPUs (AMD EPYC).", "rev-vdW-DF2 search for a saddle and its ends in our DFT code, with the learned potential PET-MAD choosing the steps, 2 runs (76 atoms): 94 to 593 s each on 16 vCPUs (AMD EPYC).", "rev-vdW-DF2 relaxation of a slab in our DFT code (72 atoms): 53 s on 16 vCPUs (Intel Xeon).", "rev-vdW-DF2 single point on a slab in our DFT code, with a search for lower electronic states, 3 runs (72 to 76 atoms): 18 to 336 s each on 16 vCPUs (AMD EPYC, Intel Xeon).", "r²SCAN+rVV10 single point on a slab in our DFT code, with a search for lower electronic states, 2 runs (72 to 76 atoms): 124 to 152 s each on 16 vCPUs (AMD EPYC, Intel Xeon).", "optB88-vdW single point on a slab in our DFT code, with a search for lower electronic states, 2 runs (72 to 76 atoms): 28 to 47 s each on 16 vCPUs (AMD EPYC).", "RPBE single point on a slab in our DFT code, with a search for lower electronic states, 2 runs (72 to 76 atoms): 21 to 47 s each on 16 vCPUs (AMD EPYC, Intel Xeon).", "searches for saddles and their ends with a learned potential, and not DFT (76 atoms): 17 s on one shared H100.", "rev-vdW-DF2 force constants of an adsorbate by finite differences in our DFT code (76 atoms): 322 s on 16 vCPUs (AMD EPYC)."]}